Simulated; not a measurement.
{"formula": "CsMnAs", "space_group": "P4/nmm", "property": "refractive index and optical absorption", "method": {"name": "r²SCAN+rVV10 by independent particles, moved to HSE06's gap, without excitons, local fields, phonons or spin–orbit coupling", "program": "dft", "known_error": "We have no test on magnets, and in our tests on 54 other crystals with direct gaps over 1.2 eV, it missed the refractive index measured below the gap by 3% on average."}, "notes": ["In a magnet one shift for all transitions is crude, and those within an ion's own shell, which colour many such crystals, are missing. Local fields would lower the index and the absorption most for light polarised perpendicular to its layers. In our tests on four layered semiconductors, that index less the one within the layers was 0.2 to 0.6 too high, so a large birefringence may be half the real one, and a small one many times too small or of the wrong sign.", "The onsets share the error of HSE06's gap. We have no test on such magnets, and in our tests on 44 magnetic insulators of 3d metals HSE06 missed the measured gap by 0.7 eV on average.", "The remaining notes are on the crystal's structure and ground state.", "Without a U, the gap in r²SCAN+rVV10 of a compound with moments on an open d shell can be several times too narrow.", "r²SCAN+rVV10 can choose the wrong magnetic order, or give one to a crystal that really has none."], "caution": "Some of these results are doubtful; see the notes after them.", "structure": {"origin_choice": 2, "cell": {"a": 4.389, "c": 8.779}, "sites": [["Cs", "2c", 0.25, 0.25, 0.3537], ["Mn", "2a", 0.75, 0.25, 0], ["As", "2c", 0.25, 0.25, 0.8413]], "relaxed_in": "r²SCAN+rVV10", "starting_structure": "a calculated one from the Materials Project"}, "values": {"refractive_index_at_long_wavelengths": 2.75, "electronic_permittivity": 7.58, "refractive_index_at_589_nm": 3.28, "refractive_index_at_589_nm_by_polarisation": {"across c": 3.4, "along c": 3.03}, "birefringence_at_long_wavelengths": 0.199, "birefringence_at_589_nm": 0.362, "abbe_number": null, "onset_of_direct_absorption_at_1_per_μm_eV": 1.79, "onset_above_band_gap_eV": 0.15, "onset_of_direct_absorption_at_10_per_μm_eV": 2.46, "direct_absorption_at_589_nm_per_μm": 3.9, "efficiency_of_an_ideal_solar_cell_0.5_μm_thick_by_direct_absorption_percent": 25.2}, "ground_state": {"method": "r²SCAN+rVV10", "program": "dft", "energy_above_hull_meV_per_atom": 0, "magnetic_order": "antiferromagnetic"}, "notes_on_the_results": {"notes": ["Every transition is moved up by 0.61 eV, which makes the least direct gap 1.63 eV, as in HSE06. That is also its band gap.", "The transition across r²SCAN+rVV10's least direct gap is weak: its Kane energy 2|p|²/m is 0.11 eV, as a mean over polarisations (0.17 across c and 0.00 along c). That is summed over the 4 transitions within about 0.03 eV of the lowest. The first transition at that point whose mean Kane energy is 1 eV or more lies 0.15 eV higher.", "Some polarisation reaches 1 per μm at 1.77 eV, and at 2.26 eV all of them do, a spread of 0.49 eV. By axis, it is first reached at 1.77 eV across c and 2.26 eV along c.", "Up to 9 eV, the mean ε₂, smoothed, has peaks of 9.8 at 3.3 eV, 8.8 at 3.8 eV, 8.3 at 4.9 eV and 7.0 at 5.9 eV.", "Light of 589 nm lies above the direct gap, so the index there is the real part of a complex one, which we haven't tested and which can change fast with the wavelength. The mean index rises by 0.6096 from 656 to 486 nm, for an Abbe number of 3.7, which doesn't count, since the crystal absorbs at or near those wavelengths.", "Sunlight (AM1.5G) offers 24.6 mA/cm² above the band gap of 1.63 eV, of which a film 500 nm thick on a mirror, with no reflection at its front, absorbs 20.6. With only the radiative loss of a perfect absorber with that gap, a film's efficiency would be 25.2%.", "The remaining notes are on the crystal's structure and ground state.", "The crystal's relaxation moved far from the starting structure."]}, "run_times": {"this_property": ["HSE06 single point with band energies (12 atoms, 36 k-points, bands at 5 k-points, spin-polarised): 51 s on 16 vCPUs (AMD EPYC).", "r²SCAN+rVV10 single point with independent-particle optics, 2 runs (12 atoms, 144 k-points, spin-polarised): 25 s (1 k-point for the optics, 39 empty bands) and 5.5 min (81 empty bands) on 16 vCPUs (AMD EPYC).", "Together these used 1.8 vCPU-hours."]}}